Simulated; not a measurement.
{"step": "Si2Cl6* → 2 SiCl3*", "covered_by": "CH2CHCH2*, 6 in the cell, or 5.2 a nm²", "face": "NiSi₂(111)", "about": "Part of a network of reactions for the thermal atomic layer deposition of NiSi2 on itself. The slab was cut from the crystal at rev-vdW-DF2's lattice (a = 5.437 Å), and is 10.9 Å thick, with its lowest 50% of atoms held and Si outermost. In rev-vdW-DF2 it had the lowest surface energy of 18 endings of 9 low-index faces that aren't polar, each in its smallest cell, at chemical potentials midway between those of the film's equilibria with its two neighbouring solids. In rev-vdW-DF2's tests of this slab with Cl, CO and an adatom, a finer k-mesh than the energies' moved an energy of adsorption by up to 0.02 eV (2.5%), a wider cell (where the site was the same) by 0.009 eV (1.1%), and more held layers by 0.01 eV (1.2%), where the percentages are of those energies' mean size.", "method": "Plane-wave PAW DFT in our DFT code. rev-vdW-DF2 made the structures and vibrations, from starts that learned potentials proposed, and r²SCAN+rVV10, optB88-vdW and RPBE are single points on those structures. optB88-vdW is close kin to rev-vdW-DF2, so their agreement shows little. RPBE has no dispersion, so it binds large fragments too weakly, to the slab and to each other. A star marks what is adsorbed. Energies are electronic, with no zero-point energy unless they say so. PET-MAD ran with D3 dispersion. The slab is Ni36Si72, with its lowest 54 atoms held, in a cell of 1.15 nm² by 32.5 Å, with a dipole correction. Its k-mesh is 2×2 shifted for structures and 3×3 shifted for energies, which are extrapolated from a Gaussian smearing of 0.2 eV. Each energy had a search for lower electronic states. rev-vdW-DF2's also tested for a magnet, and the other methods have spin only where it found one. In a bond or a structure the slab's atoms are marked (s) and the layer's (l), and z is from the slab's highest atom under the layer alone. Atoms count as bonded within 1.22 times the sum of their covalent radii plus 0.1 Å, and hollows of different stacking aren't told apart. Wavenumbers are with the slab held still, so by the reduced mass the stretch of a bond to one of its atoms is too low, by up to about half where that atom is much the lighter. The layer is held still too, so the stretch of a heavy atom's bond to one of its light atoms can be several times too low. The layer's copies are spectators, and whatever the equation names is added to them. Every structure has that same count, which stay whole on the slab but are arranged anew, and its energy is taken against the layer alone, as its own search arranged it, which needn't be the lowest way. What is added can squeeze the spectators into the rest of a small cell, which can cost more than on a wide face at this coverage. Only a metal atom that is added, bare or in a complex, may bond to spectators, and not if one of its ligands is their like. Any other bond to one counts as another species, and so as another step. Whether such a layer would form, or last at a process's temperature, isn't tested here. Each reactant and product is at its lowest found, in a cell of its own with the whole layer. But Si2Cl6* was sought by landing the free molecule, so a lower form may lie behind a barrier. A path may pass through such a form, and the values still count from the given one.", "the_layer_alone_in_rev-vdW-DF2": {"copies_by_their_bonds": {"C to 1 Si": 4, "C to 1 Si (×3)": 2}, "it_rebuilds_the_face": "It moves atoms of the slab by up to about 0.9 Å."}, "search": "The learned potential PET-MAD began 36 scans and 80 guesses with the bonds half made, tried tops in 80 further arrangements of the spectators, and refined the lowest. DFT tried 1 of its lowest paths, and a lower one may exist. Moves between sites, of the spectators too, are taken to be faster than the step.", "known_errors": ["Against 15 barriers of small molecules on Ru, Rh, Ir and NiAl, derived from measurements (three are those of functionals that match molecular beams, one of them RPBE), the mean absolute error was 0.41 eV (46% of the mean size) in rev-vdW-DF2, 0.50 (55%) in r²SCAN+rVV10, 0.35 (39%) in optB88-vdW and 0.16 (18%) in RPBE. On average rev-vdW-DF2 put the 7 from the gas 0.56 eV (77%) too low, the 5 splittings on the surface 0.29 eV (31%) too low and the 3 recombinations 0.28 eV (22%) too high. In rev-vdW-DF2, 29 differences between them of over 0.2 eV (0.87 on average) were 58% off, and 86% had the right sign. So rev-vdW-DF2 missed our pass mark (0.2 eV and 25%, with differences under 50% off and 85% right in sign). RPBE met it. Trends between faces are barely tested. No measured case had a halogen, a precursor or a large ligand, or was on Mo or a silicide.", "That check is of clean faces. Among spectators only two values were checked, water's binding among O on Ru and CO's barrier to burning among O on Rh (with 0.44 of a layer, against the measured 0.5), and the mean absolute error was 0.18 eV (20% of the mean size) in rev-vdW-DF2, 0.33 (37%) in r²SCAN+rVV10, 0.18 (21%) in optB88-vdW and 0.27 (30%) in RPBE. These are too few for a pass.", "A lower arrangement may exist. A fragment that is no step's reactant has seldom had such a start.", "Of 161 random states and tops on covered faces, a search twice as long from another seed found one lower by over 0.1 eV for 29 (18%), by 1.12 eV at most, and only a higher one for 25. It found one for 1 of the 2 that had none.", "In 14 random cases with no spin in the narrower cells, VASP's r²SCAN+rVV10 gave the saddles' heights over their two ends within 0.008 eV of this program's on average (1.0% of their mean size), and 0.04 eV at worst."], "outcome": "The top is a saddle that was converged on DFT's forces, with a negative curvature along its mode. DFT relaxations from its two sides gave the structures before and after it. Those could stop at 0.05 eV/Å, so either may be a shelf and no true minimum.", "top_above_the_reactants_eV": {"covered": {"rev-vdW-DF2": 6.43, "r²SCAN+rVV10": 6.64, "optB88-vdW": 6.85, "RPBE": 8.47, "range": "2.04 eV, 29% of their mean size (0.42 eV without RPBE)"}}, "top_above_the_free_molecule_eV": {"covered": {"rev-vdW-DF2": 5.81, "r²SCAN+rVV10": 5.99, "optB88-vdW": 5.96, "RPBE": 8.92, "range": "3.11 eV, 47% of their mean size (0.18 eV without RPBE)", "signs": "agree"}}, "rates": {"about": "By transition-state theory, at kT/h over the highest in free energy of the top and the two sides, with no tunnelling, diffusion or count of equivalent paths. Where two fragments meet, a constant is per site, and is to be multiplied by both coverages. The adsorbate's atoms vibrate harmonically on a rigid slab, with imaginary modes and those under 50 cm⁻¹ raised to that, which understates the entropy of what is loosely bound. They leave out the layer's own vibrations and the entropy of its arrangements. The products apart have no energy here, so no rise to them is counted.", "°C": [200, 300, 400], "forward": {"rev-vdW-DF2_zero_point_change_to_the_top_eV": -0.04, "rev-vdW-DF2_prefactor_over_the_top_at_300_°C_per_s": "6.6e+11", "log10_rate_constant_per_s": {"rev-vdW-DF2": [-56.3, -44.4, -36.0], "r²SCAN+rVV10": [-58.6, -46.3, -37.6], "optB88-vdW": [-60.8, -48.1, -39.1], "RPBE": [-78.0, -62.3, -51.3], "range": [21.7, 17.9, 15.3], "range_without_RPBE": [4.5, 3.7, 3.1]}}, "from_the_gas": {"about": "Of an ideal gas that is trapped at every collision, and then either leaves or takes this step, on 15 sites a nm². It assumes a free way to where the path begins, which may be a ready hole in the layer, so the real chance may be orders of magnitude lower.", "collisions_per_site_and_s_at_10_Pa": [4900.0, 4500.0, 4100.0], "log10_chance_per_collision_if_the_way_in_is_free": {"rev-vdW-DF2": [-67.5, -56.5, -48.8], "r²SCAN+rVV10": [-69.4, -58.1, -50.1], "optB88-vdW": [-69.1, -57.8, -49.9], "RPBE": [-100.6, -83.8, -72.0], "range": [33.1, 27.3, 23.2], "range_without_RPBE": [1.9, 1.6, 1.3]}}}, "in_rev-vdW-DF2": {"apart": {"Si2Cl6*": "it lies clear of the slab"}, "along_the_path": {"before": {"eV_against_the_top_on_the_structures_mesh": -3.62, "parting_Si2–Si5_Å": 2.34, "bonded": "it lies clear of the slab"}, "top": {"eV_against_the_top_on_the_structures_mesh": 0.0, "parting_Si2–Si5_Å": 3.0, "bonded": "Si to 1 Si"}, "after": {"eV_against_the_top_on_the_structures_mesh": -1.27, "parting_Si2–Si5_Å": 5.88, "bonded": "Si to 1 Si"}}, "at_the_top": {"bonds_to_the_slab_Å": {"Si5–Si(s)": [2.48]}, "own_bonds_Å": {"Cl1–Si2": 2.11, "Si2–Cl3": 2.14, "Si2–Cl4": 2.1, "Si5–Cl6": 2.07, "Si5–Cl7": 2.09, "Si5–Cl8": 2.08}, "bader_charge_e": -0.57, "bader_charges_e": {"Cl1": -0.72, "Si2": 1.8, "Cl3": -0.72, "Cl4": -0.72, "Si5": 1.97, "Cl6": -0.74, "Cl7": -0.71, "Cl8": -0.73}, "work_function_eV": {"the_layer_alone": 3.99, "with_it": 5.48}, "moment_of_the_cell_μB": 0.34, "wavenumbers_cm-1": "193i 28 37 53 66 70 82 99 104 122 141 149 159 165 173 188 199 226 371 388 463 485 508 553", "to_the_nearest_spectators_Å": ["Cl8–H(l) 2.38", "Cl8–H(l) 2.38", "Cl7–H(l) 2.42"], "structure_Å": "Cl1 0.00 0.00 5.64; Si2 0.98 1.50 4.53; Cl3 -0.49 3.03 4.23; Cl4 2.32 2.39 5.89; Si5 2.44 0.80 2.00; Cl6 0.68 -0.27 1.79; Cl7 3.64 -0.11 3.45; Cl8 2.66 2.85 2.29; Si(s) 2.80 0.59 -0.44; H(l) 4.99 3.00 1.79; H(l) 3.10 5.18 2.44; H(l) 5.54 -1.12 2.35"}}, "notes": ["The clean face's top is no saddle.", "In RPBE the reactant lies above the free molecule at this structure, so barriers and rates from that state mean little there."], "doubts": ["Some of these results are doubtful; see the notes after them."], "notes_on_the_results": {"doubts": ["Si2Cl6*, with the layer, moves an atom of the slab by about 0.92 Å, so it doesn't simply lie on the face as that was cut.", "The top, with the layer, moves an atom of the slab by about 1.13 Å, so it doesn't simply lie on the face as that was cut.", "Past the top one product has yet to bond to the surface. DFT didn't follow the rest of the way, so the barrier may be too low."]}, "run_times": ["a search for a fragment's layers with the learned potential PET-MAD (196 atoms): 9,263 s on 16 vCPUs (AMD EPYC).", "anneals by molecular dynamics, and relaxations with a learned potential, and not DFT (156 atoms): 119 s on one shared H100.", "relaxations with a learned potential, and not DFT (156 atoms): 1 s on one shared H100.", "rev-vdW-DF2 relaxation of a slab in our DFT code, 5 runs (156 atoms): 159 to 506 s each on 16 vCPUs (AMD EPYC, Intel Xeon).", "rev-vdW-DF2 single point on a slab in our DFT code, with a search for lower electronic states, 4 runs (156 to 164 atoms): 42 to 1,728 s each on 16 vCPUs (AMD EPYC, Intel Xeon).", "a search for a fragment's poses with the learned potential PET-MAD (116 atoms): 543 s on 16 vCPUs (Intel Xeon).", "a search for a step's saddles with the learned potential PET-MAD, 2 runs (116 to 164 atoms): 5,596 to 6,800 s each on 16 vCPUs (AMD EPYC, Intel Xeon).", "a search for a fragment's poses among spectators with the learned potential PET-MAD (164 atoms): 2,414 s on 16 vCPUs (Intel Xeon).", "rev-vdW-DF2 search for a saddle and its ends in our DFT code, with the learned potential PET-MAD choosing the steps (164 atoms): 3,631 s on 16 vCPUs (Intel Xeon).", "r²SCAN+rVV10 single point on a slab in our DFT code, with a search for lower electronic states (156 atoms): 789 s on 16 vCPUs (Intel Xeon).", "optB88-vdW single point on a slab in our DFT code, with a search for lower electronic states (156 atoms): 112 s on 16 vCPUs (Intel Xeon).", "RPBE single point on a slab in our DFT code, with a search for lower electronic states (156 atoms): 71 s on 16 vCPUs (AMD EPYC).", "r²SCAN+rVV10 single point on a slab in our DFT code, with a search for lower electronic states (164 atoms): 1,039 s on 32 vCPUs (Intel Xeon).", "optB88-vdW single point on a slab in our DFT code, with a search for lower electronic states (164 atoms): 901 s on 32 vCPUs (Intel Xeon).", "RPBE single point on a slab in our DFT code, with a search for lower electronic states (164 atoms): 321 s on 32 vCPUs (AMD EPYC).", "rev-vdW-DF2 force constants of an adsorbate by finite differences in our DFT code, 2 runs (164 atoms): 453 to 1,340 s each on 16 vCPUs (AMD EPYC, Intel Xeon)."]}